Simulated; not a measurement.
{"formula": "CaCuW2O8", "space_group": "P-1", "property": "magnetic ground state among collinear orders", "method": {"name": "r²SCAN", "program": "dft", "known_error": "On insulators without a U in our tests, it told rightly whether a magnet has a net moment or is an antiferromagnet in 124 of 135, missed measured ordered moments by 0.4 μB on average, and gave an order to 9 of 22 that really have none. Its competing phases and elements may have used any of our builds. Put on one zero, their energies agreed within 0.13 meV per atom in nine of ten, but about one magnetic run in fifty ended in another state."}, "notes": ["The moments are spins alone, and a site's is that within a sphere whose radius is about 0.4 of its atom's shortest bond.", "A label such as O1 counts that element's sites, in the structure's order.", "The values with spin–orbit coupling rest on a further run, with no atom moved and the spins started along c. All the others leave it out."], "caution": "Some of these results are doubtful; see the notes after them.", "structure": {"cell": {"a": 4.853, "b": 5.947, "c": 6.13, "alpha": 68.31, "beta": 88.49, "gamma": 67.88}, "sites": [["Ca", "1a", 0, 0, 0], ["Cu", "1f", 0.5, 0, 0.5], ["W", "2i", 0.2449, 0.5196, 0.6721], ["O", "2i", 0.1615, 0.2977, 0.4884], ["O", "2i", 0.2015, 0.3048, 0.9439], ["O", "2i", 0.2858, 0.7821, 0.7312], ["O", "2i", 0.3565, 0.6992, 0.323]], "relaxed_in": "r²SCAN", "starting_structure": "a calculated one from the Alexandria database"}, "values": {"magnetic_order": "antiferromagnetic", "kind_of_order_is_decided_in_this_method": true, "net_moment_μB_per_formula_unit": 0.0, "site_moments_μB": {"Cu": [0.66, -0.66], "O1": [0.05, -0.05], "O3": [0.05, -0.05]}, "with_spin_orbit": {"sizes_of_spin_moments_μB": {"Cu": 0.66}}, "without_it_on_the_same_k_points": {"sizes_of_spin_moments_μB": {"Cu": 0.66}}, "list_of_orders": [{"order": "the ground state's order (spins opposed in all of the Cu–Cu pairs at 4.85 Å, none at 5.95 Å, all at 6.10 Å and none at 6.13 Å)", "energy_meV_per_magnetic_atom": -14.8}, {"order": "spins opposed in all of the Cu–Cu pairs at 4.85 Å, none at 5.95 Å, all at 6.10 Å and all at 6.13 Å", "energy_meV_per_magnetic_atom": -14.7}, {"order": "spins opposed in none of the Cu–Cu pairs at 4.85 Å, all at 5.95 Å, all at 6.10 Å and none at 6.13 Å", "energy_meV_per_magnetic_atom": -13.6}, {"order": "spins opposed in none of the Cu–Cu pairs at 4.85 Å, all at 5.95 Å, all at 6.10 Å and all at 6.13 Å", "energy_meV_per_magnetic_atom": -13.5}, {"order": "parallel spins", "energy_meV_per_magnetic_atom": 0}]}, "ground_state": {"method": "r²SCAN", "program": "dft", "energy_above_hull_meV_per_atom": 40}, "notes_on_the_results": {"notes": ["By their coarse meshes of k-points, the list's energies can be several meV off.", "Spins are opposed in all of the Cu–Cu pairs at 4.85 Å and in none at 5.95 Å. The spins form alternating (100) layers, 4.5 Å apart.", "This is the lowest state found from nine collinear starts. The list's distances and energies, per Cu, are from rougher runs with fewer k-points, on the structure relaxed from parallel spins. With the full k-points, and relaxed only where that promised a gain, this state lies 14.9 meV per Cu below parallel spins. Relaxing this order promised next to no gain, so its structure is the one to which the parallel start relaxed. The list leaves out further states, from −4.7 up.", "Without a U, the gap in r²SCAN of a compound with moments on an open d shell can be several times too narrow."]}}